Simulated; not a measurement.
{"formula": "Cr", "space_group": "Im-3m", "property": "the elastic constants, and the bulk, shear and Young's moduli", "method": {"name": "small strains, starting from the crystal as relaxed in rVV10", "program": "VASP 6.6.1", "run_in": "rVV10", "as_run": ["VASP strained the relaxed crystal, in rVV10."], "in_general": "The cell is strained slightly along each independent direction, its atoms are relaxed, and the elastic constants are read from the stresses, in the ground state's own method and magnetic order. The moduli are Hill's means for a dense polycrystal at 0 K. They say how a perfect crystal gives at first, and nothing of when it yields or breaks. Our DFT code, VASP or ABINIT gives the forces and stresses, and our own scripts fit the constants to them. Outside our DFT code they also relax the atoms, and they correct VASP's stress for its cutoff."}, "notes": ["VASP strained the relaxed crystal, in rVV10."], "structure": {"cell": {"a": 2.87}, "sites": [["Cr", "2a", 0, 0, 0]], "relaxed_in": "rVV10", "starting_structure": "a measured one from the Crystallography Open Database"}, "values": {"bulk_modulus_in_GPa": 213, "shear_modulus_in_GPa": 130, "Young's_modulus_in_GPa": 323}, "notes_on_the_results": {"notes": ["Elastic constants in GPa (atoms relaxed under strains of about 2%): C₁₁ = 457, C₁₂ = 91.0, C₄₄ = 103.", "A polycrystal, by Hill's mean: bulk modulus 213 GPa, shear modulus 130 GPa, Young's modulus 323 GPa, Poisson's ratio 0.25."]}, "run_times": {"this_calculation": ["The learned potential PET-OMat, finite-difference Hessian to precondition DFT's relaxation, 3 runs (2 atoms): 1 s each on 4 vCPUs (AMD EPYC), summing to 3 s.", "VASP, rVV10 relaxation in a fixed cell for the elastic constants, 3 runs (2 atoms, 28×28×28 k-mesh, spin-polarised, 1 step): 1.8 to 7.9 min each on 16 vCPUs, summing to 17 min.", "Together these used 4.6 vCPU-hours."]}}